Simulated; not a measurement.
{"formula": "Ba2NiWO6", "space_group": "Fm-3m", "property": "sound speeds, the Debye temperature, and rough estimates of the thermal conductivity", "method": {"name": "Christoffel's equation for sound, starting from the crystal as relaxed in vdW-DF3-opt2", "program": "VASP 6.6.1", "run_in": "vdW-DF3-opt2", "by_quantity": ["Debye temperature, longitudinal speed of sound, transverse speed of sound: vdW-DF3-opt2, from the elastic constants"], "in_general": "The elastic constants, from strained cells in the ground state's own method, give the speeds and the Debye temperature. Cahill's model gives the conductivity of a glass, and Slack's formula a rough one for the crystal, with no scattering calculated and the anharmonicity guessed from Poisson's ratio. In our test on 51 measured crystals, with r²SCAN's elastic constants, Slack's was typically off by a factor of 2.6, either way. The ground state's own program gives the stresses. Our own scripts fit the elastic constants to them, and apply the published formulas."}, "structure": {"cell": {"a": 8.053}, "sites": [["Ba", "8c", 0.25, 0.25, 0.25], ["Ni", "4a", 0, 0, 0], ["W", "4b", 0.5, 0.5, 0.5], ["O", "24e", 0.2595, 0, 0]], "relaxed_in": "vdW-DF3-opt2", "starting_structure": "a measured one from the Crystallography Open Database"}, "values": {"longitudinal_sound_speed_of_a_polycrystal_in_km/s": 5.54, "shear_sound_speed_of_a_polycrystal_in_km/s": 3.07, "Debye_mean_of_the_sound_speeds_in_km/s": 3.41, "highest_sound_speed_in_any_direction_in_km/s": 5.73, "lowest_sound_speed_in_any_direction_in_km/s": 2.72, "acoustic_impedance_of_a_polycrystal_in_MRayl": 43.2, "Debye_temperature_from_the_elastic_constants_in_K": 431, "least_lattice_thermal_conductivity_at_300_K_by_Cahill's_model_in_W/(m_K)": 1.02, "lattice_thermal_conductivity_at_300_K_by_Slack's_formula_in_W/(m_K)": 9.6}, "notes_on_the_results": {"notes": ["Sound, from the elastic constants by VASP's vdW-DF3-opt2: in a polycrystal 5.54 km/s lengthwise and 3.07 in shear, from a bulk modulus of 141 GPa, a shear modulus of 73.5 GPa and a density of 7.80 g/cm³. Its acoustic impedance is 43.2 MRayl.", "The three waves' speeds in km/s are 5.29, 3.33 and 3.33 along a. Over all directions they range from 2.72 to 5.73.", "Debye temperature: 431 K, from a mean speed of 3.41 km/s, which is over the single crystal's directions and weights the slowest waves most.", "Cahill's model gives 1.02 W/(m K) at 300 K for the conductivity that its lattice would have as a glass, which is roughly the least that it could have.", "Slack's formula gives 9.6 W/(m K) at 300 K, for 10 atoms in the primitive cell and a Grüneisen parameter of 1.65, which is only guessed from Poisson's ratio, 0.28. No scattering of phonons was calculated."]}, "run_times": {"this_calculation": ["The learned potential PET-OMat, finite-difference Hessian to precondition DFT's relaxation, 5 runs (20 atoms): 10 to 11 s each on 4 vCPUs (Intel Xeon), summing to 53 s.", "VASP, vdW-DF3-opt2 relaxation in a fixed cell for the elastic constants, 5 runs (20 atoms, 108 k-points, spin-polarised): from 8.3 min (2 steps) to 20 min (3 steps) on 32 vCPUs, summing to 83 min.", "Together these used 44 vCPU-hours."]}}